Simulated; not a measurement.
{"film": "amorphous In–Ga oxide (In:Ga = 1:1)", "defect": "an oxygen vacancy", "method": "Plane-wave PAW DFT in VASP 6.6.1, with the potentials In_d, Ga_d_GW, Zn, O and H, at 450 eV, in a periodic amorphous cell of about 72 metal atoms, made self-consistent at the one k-point (¼, ¼, ¼). Each run begins with a rough one in PBEsol, which in a charged cell gives a BRMIX warning, as it starts from neutral atoms. Every run is a single point at a structure that r²SCAN relaxed in our DFT code, in a cell that a learned potential had quenched. A defect's structure is a minimum from a search about one site. It needn't be the lowest there, nor its charge the stable one. The cell has one defect for about 100 O, and a uniform background cancels any charge. Its O are matched to the perfect film's by the least movement, which also names any vacant site, and a distance from the defect is from the nearest of that site and its H. r²SCAN and LAK are meta-GGAs, and HSE06 is a screened hybrid. A quadrupole coupling, as NMR sees it, is C_Q = eQV_zz/h, where V_zz is the largest principal value in size of the electric field gradient at the nucleus, with the atoms at rest and no spin. η is that tensor's asymmetry, from 0 to 1, and near 1 the sign of C_Q means little. Q is 2.85783 for ²H, −25.58 for ¹⁷O, 772 for ¹¹⁵In, 107 for ⁷¹Ga and 122 for ⁶⁷Zn, in mb (Pyykkö, Mol. Phys. 116, 1328, 2018), the last good to 8%. The cores are frozen, so their polarisation is left out. The atoms described are any H, any hydroxyl's O, the nearest metal to any H on metal and, where electrons are trapped, the nearby metal or pair of metals whose spheres gain most s electrons in r²SCAN. Beside an H, those must also match the metals that hold the electrons in our DFT code. If that leaves no O or no metal, the most changed one is added, which is that within 4 Å whose 1s level the defect moves most, up or down. In, Ga and Zn count as bonded to O within 2.65, 2.35 and 2.5 Å, and to H within 2.45, 2.2 and 2.25, and H to O within 1.3. Sites with no such form, which can be most of them, give no value. Two sites that lead to one form count once, and a quantity is over those that have it in all its methods.", "film's_making": "The film is modelled by 8 cubic, periodic and stoichiometric cells of 180 atoms, with no surface and no hydrogen of their own. A learned potential cooled each from a melt, at 10 K/ps from 1,900 to 700 K, at no pressure. r²SCAN relaxed the cells to zero pressure, though a cube keeps a shear stress of about 1 GPa, and aged them: it put a vacancy (neutral, and +2) or a proton at each O, or a hydride beside each metal atom, relaxed, undid that and relaxed again, and kept any form that was over 0.04 eV lower with no O–O or metal–metal bond. A wider search can still find lower ones. A sputtered or ALD film isn't made so, and its structure may differ.", "known_errors": "Against PySCF's r²SCAN with all electrons in 11 small molecules, the gradients at In, Ga and Zn were on average 10 to 12% too small with the usual potentials, and 2 to 4% with semicore ones, which free the next s and p shells. With either they were about 4% too small at O, and 3% too large at H. In four cells of amorphous InGaZnO₄, semicore potentials raised In's by 10%, Ga's by 9% and Zn's by 4%. No value here is corrected for that. In five defects' cells with the usual potentials, a cutoff of 600 eV or four k-points moved an element's in r²SCAN by under 1% on average. No larger cell was tried, and no second code has repeated a film.", "lab_check": "Against seven measured couplings of Zn, Ga and O in crystalline oxides and hydroxides, r²SCAN's median miss was 20%, which misses our bar of 15%, LAK's 20% and HSE06's 18%. r²SCAN's were 20 to 26% too small at three Ga, 43% at the one Zn, and up to 17% too large at three O. With semicore potentials, which we tried afterwards, its median miss was 18%. We found none at In or H, or in a film.", "summary_of": "Quadrupole couplings", "density_g/cm³": 6.02, "cells": 8, "the size of ¹¹⁵In's C_Q at a metal with a share of the trapped electrons at charge 0, in MHz": {"values": 30, "how_many_of_those_are_of_a_form_that": {"is shallow in r²SCAN, and may ionise in a larger cell": 1, "leaves a lasting rearrangement of the film": 4, "relaxes to another structure in HSE06": 1}, "mean": {"r²SCAN": 255, "LAK": 260, "HSE06": 271}, "standard_deviation": {"r²SCAN": 84, "LAK": 86, "HSE06": 89}, "most": {"r²SCAN": 406, "LAK": 422, "HSE06": 432}, "mean_by_the_atom's_neighbours,_or_for_a_hydroxyl's_H_by_its_O's": {"3 O (4 values)": {"r²SCAN": 280, "LAK": 287, "HSE06": 298}, "4 O (20 values)": {"r²SCAN": 268, "LAK": 274, "HSE06": 285}, "5 O (6 values)": {"r²SCAN": 193, "LAK": 196, "HSE06": 204}}}, "the size of ¹¹⁵In's C_Q at the most changed metal within 4 Å at charge +2, in MHz": {"values": 27, "how_many_of_those_are_of_a_form_that": {"leaves a lasting rearrangement of the film": 8, "lies over another that a wider search found at its site": 7, "relaxes to another structure in HSE06": 1}, "mean": {"r²SCAN": 243, "LAK": 240, "HSE06": 257}, "standard_deviation": {"r²SCAN": 70, "LAK": 69, "HSE06": 74}, "least": {"r²SCAN": 99, "LAK": 96, "HSE06": 105}, "most": {"r²SCAN": 394, "LAK": 386, "HSE06": 414}, "mean_by_the_atom's_neighbours,_or_for_a_hydroxyl's_H_by_its_O's": {"4 O (4 values)": {"r²SCAN": 287, "LAK": 282, "HSE06": 307}, "5 O (16 values)": {"r²SCAN": 231, "LAK": 227, "HSE06": 244}, "6 O (7 values)": {"r²SCAN": 247, "LAK": 245, "HSE06": 260}}}, "the size of ¹⁷O's C_Q at the most changed O within 4 Å at charge +2, in MHz": {"values": 38, "how_many_of_those_are_of_a_form_that": {"leaves a lasting rearrangement of the film": 12, "lies over another that a wider search found at its site": 12, "relaxes to another structure in HSE06": 1}, "mean": {"r²SCAN": 3.98, "LAK": 3.72, "HSE06": 4.14}, "standard_deviation": {"r²SCAN": 1.57, "LAK": 1.44, "HSE06": 1.64}, "least": {"r²SCAN": 1.54, "LAK": 1.48, "HSE06": 1.6}, "most": {"r²SCAN": 6.94, "LAK": 6.5, "HSE06": 7.18}, "mean_by_the_atom's_neighbours,_or_for_a_hydroxyl's_H_by_its_O's": {"In2Ga (10 values)": {"r²SCAN": 5.34, "LAK": 4.99, "HSE06": 5.56}, "In2Ga2 (3 values)": {"r²SCAN": 2.77, "LAK": 2.68, "HSE06": 2.81}, "In3 (3 values)": {"r²SCAN": 4.78, "LAK": 4.35, "HSE06": 5.08}, "In3Ga (9 values)": {"r²SCAN": 2.7, "LAK": 2.57, "HSE06": 2.79}, "In4 (3 values)": {"r²SCAN": 2.21, "LAK": 2.05, "HSE06": 2.33}, "InGa2 (9 values)": {"r²SCAN": 4.53, "LAK": 4.22, "HSE06": 4.72}}}, "the size of ¹⁷O's C_Q at the most changed O within 4 Å at charge 0, in MHz": {"values": 32, "how_many_of_those_are_of_a_form_that": {"is shallow in r²SCAN, and may ionise in a larger cell": 1, "leaves a lasting rearrangement of the film": 4, "relaxes to another structure in HSE06": 1}, "mean": {"r²SCAN": 4.55, "LAK": 4.25, "HSE06": 4.75}, "standard_deviation": {"r²SCAN": 1.41, "LAK": 1.31, "HSE06": 1.45}, "most": {"r²SCAN": 6.85, "LAK": 6.51, "HSE06": 7.02}, "mean_by_the_atom's_neighbours,_or_for_a_hydroxyl's_H_by_its_O's": {"Ga3 (5 values)": {"r²SCAN": 5.77, "LAK": 5.45, "HSE06": 5.96}, "In2Ga (11 values)": {"r²SCAN": 5.08, "LAK": 4.7, "HSE06": 5.31}, "In2Ga2 (3 values)": {"r²SCAN": 3.19, "LAK": 3.1, "HSE06": 3.34}, "In3 (3 values)": {"r²SCAN": 4.24, "LAK": 3.81, "HSE06": 4.56}, "In3Ga (3 values)": {"r²SCAN": 3.26, "LAK": 3.05, "HSE06": 3.35}, "InGa2 (5 values)": {"r²SCAN": 5.1, "LAK": 4.79, "HSE06": 5.31}}}, "the size of ⁷¹Ga's C_Q at a metal with a share of the trapped electrons at charge 0, in MHz": {"values": 30, "how_many_of_those_are_of_a_form_that": {"is shallow in r²SCAN, and may ionise in a larger cell": 1, "leaves a lasting rearrangement of the film": 4, "relaxes to another structure in HSE06": 1}, "mean": {"r²SCAN": 18.5, "LAK": 19.5, "HSE06": 19.3}, "standard_deviation": {"r²SCAN": 5.6, "LAK": 5.8, "HSE06": 5.8}, "most": {"r²SCAN": 38.7, "LAK": 40.0, "HSE06": 40.2}, "mean_by_the_atom's_neighbours,_or_for_a_hydroxyl's_H_by_its_O's": {"3 O (24 values)": {"r²SCAN": 19.1, "LAK": 20.2, "HSE06": 20.0}, "4 O (6 values)": {"r²SCAN": 16.0, "LAK": 16.7, "HSE06": 16.7}}}, "the size of ⁷¹Ga's C_Q at the most changed metal within 4 Å at charge +2, in MHz": {"values": 11, "how_many_of_those_are_of_a_form_that": {"leaves a lasting rearrangement of the film": 4, "lies over another that a wider search found at its site": 5}, "mean": {"r²SCAN": 21.6, "LAK": 21.6, "HSE06": 22.3}, "standard_deviation": {"r²SCAN": 9.4, "LAK": 9.5}, "least": {"r²SCAN": 7.8, "LAK": 7.9, "HSE06": 8.0}, "mean_by_the_atom's_neighbours,_or_for_a_hydroxyl's_H_by_its_O's": {"4 O (5 values)": {"r²SCAN": 26.3, "LAK": 26.3, "HSE06": 27.3}, "5 O (6 values)": {"r²SCAN": 17.6, "LAK": 17.7, "HSE06": 18.2}}}}